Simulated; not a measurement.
{"formula": "Cs2Ag2TiTe4", "space_group": "C222", "property": "orbital make-up of the electronic states", "method": {"name": "r²SCAN+rVV10, with Löwdin's projections of the states", "program": "our DFT code", "known_error": "In our tests on 61 crystals, our DFT code and VASP agreed within 0.05 eV on a centre and 1 point on a share nine times in ten, but another choice of orbitals often changes a share by 10 to 60% of itself, and typically moves a centre by 0.1 eV, or by 0.3 for an early metal's d and 0.7 for a metal's p."}, "notes": ["Our DFT code projects the states on free atoms' orbitals, made orthogonal by Löwdin's method, and our own script averages over energy, so counts and shares are approximate.", "A shell's centre is the mean energy of the middle 80% of its filled states, over all its element's atoms, and its marks are the means around their 10% and 90% points. Its count includes its share of the bonds, so a formally empty shell has one too.", "Energies are from the valence-band top, and states are counted down to −12 eV, or −17 for Cs 5p, Ti 3d, Te 5s and Te 5p. A shell may have gaps between its marks, so its centre is a mean and needn't be a level. Weight in a distant band can pull a mark far out, and the centre too.", "The shares of the highest filled and the lowest empty state are means over any states that are degenerate with them. Those within 0.3 eV can differ, since a flatter band nearby can outweigh that state.", "The rest of the states lies in shells that aren't named, such as most elements' outer s, or in no orbital, as between the atoms. Most metals' empty p shells aren't projected on, so their neighbours' counts and shares take in part of that weight.", "The empty d shell of Cs isn't projected on, so the other atoms' shares take in part of that weight.", "These states are calculated without spin–orbit coupling, which would split Cs 5p and Te 5p.", "The remaining notes are on the crystal's structure and ground state.", "r²SCAN+rVV10 puts Cu's and Ag's filled d levels too high, so such a compound's gap is typically 0.6 to 1.1 eV too narrow, and can close."], "values": {"filled_shells": {"Cs 5p": {"electrons_per_atom": 6.0, "centre_eV": -8.74, "lower_mark_eV": -8.9, "upper_mark_eV": -8.6}, "Ag 4d": {"electrons_per_atom": 9.9, "centre_eV": -4.04, "lower_mark_eV": -4.6, "upper_mark_eV": -2.3}, "Ti 3d": {"electrons_per_atom": 2.8, "centre_eV": -1.75, "lower_mark_eV": -4.8, "upper_mark_eV": -0.8}, "Te 5s": {"electrons_per_atom": 1.8, "centre_eV": -10.78, "lower_mark_eV": -11.2, "upper_mark_eV": -8.4}, "Te 5p": {"electrons_per_atom": 4.8, "centre_eV": -2.06, "lower_mark_eV": -4.2, "upper_mark_eV": -0.5}}, "shares_within_0.3_eV_of_the_valence_band_top_percent": {"Te 5p": 82, "Ag 4d": 12, "Ti 3d": 2, "the rest": 4}, "shares_within_0.3_eV_of_the_conduction_band_bottom_percent": {"Ti 3d": 68, "Te 5p": 15, "Te 5s": 1, "Ag 4d": 1, "the rest": 14}, "shares_of_the_highest_filled_state_percent": {"Te 5p": 90, "Ag 4d": 8, "the rest": 2}, "shares_of_the_lowest_empty_state_percent": {"Ti 3d": 63, "Te 5p": 14, "Te 5s": 1, "the rest": 22}}, "structure": {"cell": {"a": 6.501, "b": 15.017, "c": 6.483}, "sites": [["Cs", "4k", 0.25, 0.25, 0.2655], ["Ag", "2a", 0, 0, 0], ["Ag", "2c", 0.5, 0, 0.5], ["Ti", "2b", 0, 0.5, 0], ["Te", "8l", 0.2324, 0.3955, 0.7692]], "relaxed_in": "r²SCAN+rVV10", "starting_structure": "a calculated one, made by putting other elements into a structure from the Materials Project or the Crystallography Open Database and relaxing it with the learned potential PET-OMat"}, "ground_state": {"method": "r²SCAN+rVV10", "program": "our DFT code", "energy_above_hull_meV_per_atom": 0, "magnetic_order": "none"}, "notes_on_the_results": {"notes": ["The highest energy at which Cs 5p holds most of the states is −8.55 eV, and the next band begins 3.75 eV above that."]}, "run_times": {"this_property": ["Our DFT code, r²SCAN+rVV10 single point with density of states (9 atoms, 100 k-points, 900-point k-mesh for the density of states): 38 s on 16 vCPUs (AMD EPYC)."]}}